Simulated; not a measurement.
{"formula": "BaCoRhO6", "space_group": "P1", "property": "electric field gradients and quadrupole couplings", "method": {"name": "r²SCAN+U (U = 2.3 eV on Co)", "program": "dft", "known_error": "In our tests on 74 crystals, none a known magnet or with a U, 83 quadrupole couplings lay typically 10% from the measured ones, but small ones can be far off, and in four salts with nearly degenerate d orbitals Fe's Mössbauer splittings were mostly 1.6 to 3 times too large."}, "notes": ["The gradients are for atoms at rest. Vzz is the tensor's principal value of largest size. A coupling is the size of eQVzz/h, for the isotope's tabulated quadrupole moment Q (Stone, IAEA, INDC(NDS)-0833, 2021). A site's number counts its element's sites in the structure's order.", "The gradients are those of the magnetic state, whose order, uneven filling of the orbitals or slight distortion can give a site a gradient or an asymmetry that the structure's symmetry forbids. Where it makes a site's atoms differ, the largest is given. An NQR line leaves out the hyperfine field of that order, which would split it.", "The remaining notes are on the crystal's structure and ground state.", "The crystal's structure is within 0.1 Å of space group P312.", "r²SCAN+U can choose the wrong magnetic order, or give one to a crystal that really has none.", "With a U, an order of the d orbitals can distort a crystal far more than it really does."], "caution": "Some of these results are doubtful; see the notes after them.", "structure": {"cell": {"a": 4.994, "b": 5.038, "c": 5.786, "alpha": 89.84, "beta": 89.55, "gamma": 60.61}, "sites": [["Ba", "1a", 0, 0, 0], ["Co", "1a", 0.3301, 0.3272, 0.5013], ["Rh", "1a", 0.6652, 0.6685, 0.5013], ["O", "1a", 0.0071, 0.6154, 0.3177], ["O", "1a", 0.0115, 0.3771, 0.6843], ["O", "1a", 0.3742, 0.0157, 0.3205], ["O", "1a", 0.3749, 0.6124, 0.6815], ["O", "1a", 0.6132, 0.0041, 0.687], ["O", "1a", 0.6191, 0.3737, 0.323]], "relaxed_in": "r²SCAN+U (U = 2.3 eV on Co)", "starting_structure": "a calculated one from the Alexandria database"}, "values": {"sites": {"Ba": {"Vzz_1e21_V_per_m2": -14.7, "asymmetry": 0.14, "isotope": "137Ba", "quadrupole_coupling_size_MHz": 84.0, "highest_NQR_line_MHz": 42.1}, "Co": {"Vzz_1e21_V_per_m2": -12.7, "asymmetry": 0.11, "Vzz_axis": "at 83° to its shortest bond (to O)", "isotope": "59Co", "quadrupole_coupling_size_MHz": 129, "highest_NQR_line_MHz": 27.6}, "Rh": {"Vzz_1e21_V_per_m2": 4.79, "asymmetry": 0.38}, "O1": {"Vzz_1e21_V_per_m2": -5.51, "asymmetry": 0.78, "isotope": "17O", "quadrupole_coupling_size_MHz": 3.41, "highest_NQR_line_MHz": 0.934}, "O2": {"Vzz_1e21_V_per_m2": -6.34, "asymmetry": 0.86, "isotope": "17O", "quadrupole_coupling_size_MHz": 3.92, "highest_NQR_line_MHz": 1.06}, "O3": {"Vzz_1e21_V_per_m2": -5.76, "asymmetry": 0.91, "isotope": "17O", "quadrupole_coupling_size_MHz": 3.57, "highest_NQR_line_MHz": 0.958}, "O4": {"Vzz_1e21_V_per_m2": 4.22, "asymmetry": 0.42, "isotope": "17O", "quadrupole_coupling_size_MHz": 2.61, "highest_NQR_line_MHz": 0.758}, "O5": {"Vzz_1e21_V_per_m2": -6.04, "asymmetry": 0.7, "isotope": "17O", "quadrupole_coupling_size_MHz": 3.74, "highest_NQR_line_MHz": 1.04}, "O6": {"Vzz_1e21_V_per_m2": 3.88, "asymmetry": 0.49, "isotope": "17O", "quadrupole_coupling_size_MHz": 2.4, "highest_NQR_line_MHz": 0.69}}}, "ground_state": {"method": "r²SCAN+U", "program": "dft", "energy_above_hull_meV_per_atom": 93, "magnetic_order": "antiferromagnetic"}, "notes_on_the_results": {"notes": ["By Löwdin's projections, Co's d orbitals hold 7.08 electrons, and dxy + dx²−y² − (dxz + dyz)/2 − dz² is −0.46, with z along the axis of Vzz. These counts move charge from anions to cations, so they compare only between sites with like neighbours, and to about 0.03 electron. A positive imbalance makes Vzz more positive, but uneven p orbitals, which aren't counted, often outweigh it.", "Where the asymmetry is near 1, Vzz's sign and axis say little.", "The remaining notes are on the crystal's structure and ground state.", "The crystal's relaxation began in space group P312 with 9 atoms in the primitive cell, and didn't keep that symmetry.", "The electrons with a U may settle in several states, and this is the lowest that a search found in this cell.", "The crystal has moments on Rh, which has no U, and in our tests on such compounds the gap in r²SCAN+U was typically a third of HSE06's.", "The ground state leaves out spin–orbit coupling, which is strong on Rh, and can change or remove the moments, and with them the order and any gap."]}, "run_times": {"this_property": ["r²SCAN+U single point with electric field gradients (18 atoms, 150 k-points, spin-polarised): 60 s on 16 vCPUs (AMD EPYC).", "r²SCAN+U single point (18 atoms, 150 k-points, spin-polarised): 83 s on 16 vCPUs (AMD EPYC).", "Together these used 38 vCPU-minutes."]}}